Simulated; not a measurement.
{"material": "amorphous Zr₅₄Ta₂₇Hf₁₉ oxide", "nominal_atomic_percent": {"Hf": 6.06, "O": 68.1, "Ta": 8.61, "Zr": 17.22}, "how_its_cells_were_made": "The learned potential PET-MAD-S 1.6 cooled 6 melts of about 98 atoms (starting temperature 4100 to 4500 K) at 90 to 98 K/ps, with its pressure corrected to DFT's, to 45% of their starting temperature, and then to 300 K in a few ps. VASP, in r²SCAN+rVV10 without spin, then relaxed each glass's atoms and volume at 0 K. Springs kept the hot anions from pairing. So fast a quench leaves more disorder than a real glass has, and the composition may really crystallise or unmix.", "cell": "Number 1 of 6. One cell's values scatter about the glass's.", "atoms_in_the_cell": {"Hf": 6, "O": 66, "Ta": 8, "Zr": 17}, "structure": {"method": "A learned potential's quench, last relaxed in r²SCAN+rVV10 by our DFT code.", "cubic_cell_side_angstrom": 10.841, "positions_angstrom": {"Hf": [[3.5, 9.61, 5.41], [4.94, 5.92, 0.61], [5.33, 0.87, 2.97], [2.9, 2.79, 1.62], [8.15, 0.67, 0.62], [8.43, 1.97, 4.04]], "O": [[5.16, 9.72, 2.35], [8.52, 0.08, 4.96], [6.32, 4.64, 1.53], [10.53, 4.98, 4.27], [6.99, 6.09, 7.41], [6.32, 3.47, 7.76], [8.37, 1.38, 8.79], [6.38, 0.35, 7.26], [4.52, 5.9, 2.87], [2.24, 8.21, 6.36], [0.11, 9.15, 4.94], [4.15, 9.59, 7.42], [10.56, 1.75, 4.8], [3.65, 7.57, 1.33], [2.16, 2.4, 10.71], [6.57, 8.52, 8.77], [8.95, 5.37, 1.44], [1.6, 1.78, 2.88], [3.9, 4.08, 8.4], [10.02, 0.73, 0.02], [9.95, 10.29, 2.94], [4.16, 6.17, 7.02], [9.73, 7.71, 2.9], [1.44, 5.61, 6.6], [8.6, 9.4, 0.81], [4.69, 1.37, 9.29], [4.55, 6.62, 9.46], [0.04, 9.07, 10.16], [1.8, 6.83, 3.86], [4.84, 3.99, 5.45], [6.33, 2.19, 4.33], [3.84, 0.85, 1.52], [1.74, 7.37, 9.0], [7.95, 2.06, 6.24], [10.18, 6.64, 7.75], [4.64, 2.89, 2.68], [1.52, 0.78, 8.43], [8.65, 4.27, 9.34], [3.51, 2.13, 6.77], [9.74, 3.69, 7.03], [7.97, 9.06, 6.21], [1.93, 0.22, 5.49], [3.87, 9.43, 10.1], [1.36, 10.01, 1.58], [0.73, 7.09, 1.01], [6.86, 6.24, 3.78], [1.47, 3.34, 7.78], [8.95, 9.66, 8.38], [3.36, 4.77, 0.76], [7.38, 8.78, 3.48], [7.73, 2.61, 0.42], [6.37, 7.5, 0.9], [10.17, 0.65, 7.15], [6.71, 10.43, 10.5], [2.74, 9.65, 3.52], [9.75, 2.72, 2.68], [4.81, 8.24, 4.89], [1.63, 4.25, 2.47], [7.92, 4.01, 3.96], [6.32, 5.12, 10.02], [9.25, 7.17, 5.3], [7.39, 0.91, 2.48], [8.7, 7.3, 9.82], [1.71, 3.28, 5.2], [4.71, 0.42, 4.88], [0.41, 5.02, 9.63]], "Ta": [[7.81, 4.43, 0.3], [7.36, 8.48, 10.52], [0.42, 3.31, 3.66], [5.42, 5.33, 8.25], [0.17, 4.83, 7.82], [8.16, 3.03, 7.97], [8.28, 0.06, 6.93], [8.97, 9.03, 4.35]], "Zr": [[1.03, 1.64, 6.47], [2.96, 2.23, 8.98], [10.59, 10.81, 9.16], [5.26, 10.38, 8.96], [3.39, 9.68, 1.27], [8.29, 7.57, 7.57], [0.07, 7.01, 9.9], [10.51, 8.97, 1.43], [3.08, 4.26, 6.44], [5.45, 1.95, 6.15], [1.04, 10.78, 3.62], [5.58, 7.8, 3.21], [2.28, 6.19, 2.09], [8.84, 5.86, 3.5], [5.86, 4.35, 3.63], [0.69, 7.24, 5.39], [3.38, 7.81, 8.13]]}}, "density": {"method": "The volume that VASP's r²SCAN+rVV10 gave after the learned potential's quench.", "known_error": "It was 4% from the measured density (root mean square) in 45 oxide glasses and dense films.", "g_per_cm3": 6.68}, "thermal_conductivity": {"method": "Calculated by the harmonic theory of Allen and Feldman, in r²SCAN+rVV10 without spin, by our plane-wave PAW DFT code. That relaxed the cell's atoms again at its volume, to 0.003 eV/Å, and found its force constants by perturbation theory, at 500 eV and Γ. They were interpolated to 4×4×4 wavevectors, with the long-ranged forces of the Born charges. A mode's diffusivity sums its couplings to the others by the heat flux, and we gave that sum's delta function a Gaussian's standard deviation of 1.1 meV, which is four spacings of the lower half of the modes. The modes have Bose–Einstein statistics, and the structure is frozen at every temperature. Anharmonicity, the long free paths of sound waves, any electrons' heat and a film's interfaces are left out.", "known_error": "It usually reads low, and it failed its check on films. For about 55 bulk oxide glasses at room temperature, it gave a median 0.8 of the measured value, and 0.65 to 1.1 for eight in ten. About a quarter of those were measured as diffusivities, which we multiplied by our own heat capacities. For 19 oxide and nitride films the median was 0.8 too, but that range was 0.5 to 1.6, and it predicted the changes between one laboratory's films no better than assuming none. In–Zn and In–Ga–Zn oxides read 0.45 to 0.75, and no oxide of Hf or Zr could be checked. Other temperatures are nearly unchecked, and the cold values can be much lower still, as Si₃N₄'s was at 100 K.", "cautions": ["Some of these results are doubtful; see the notes after them."], "at_300_k_w_per_m_k": 0.832, "along_x_y_and_z_at_300_k_w_per_m_k": [0.866, 0.86, 0.77], "by_temperature_w_per_m_k": {"100 K": 0.412, "150 K": 0.569, "200 K": 0.686, "250 K": 0.771, "300 K": 0.832, "400 K": 0.91, "500 K": 0.954, "600 K": 0.98}, "notes_on_the_results": {"cautions": ["In this cell, some interpolated modes away from Γ are imaginary, and are left out."]}}, "dielectric_response": {"method": "Perturbation theory in r²SCAN+rVV10 by our DFT code, on a shifted 2×2×2 mesh, with the ions' part from the harmonic modes at Γ. One soft mode can dominate that part in a cell.", "known_error": "These weren't themselves checked against measurements. In 356 oxide cells both constants were a median 2% above those of a method in VASP, whose static constant erred by about 25% against measured oxides. That one was 1.6 to 1.8 times too high for five of nine films with much La or Zr, and only 0.4 to 0.6 of the four highest measured constants, those of Nb₂O₅, SrTa₂O₆, LaLuO₃ and a bismuth borate.", "electronic_dielectric_constant": 4.38, "static_dielectric_constant": 19.5, "mean_born_charges_e": {"Hf": 5.12, "O": -2.5, "Ta": 5.68, "Zr": 5.23}}, "run_times": ["r²SCAN+rVV10 relaxation, perturbation theory with a field and Allen–Feldman sums in our DFT code (97 atoms): 787 s on 16 vCPUs (AMD EPYC)."]}